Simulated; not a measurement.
{"formula": "Sc4AgIn3", "space_group": "P4/mmm", "property": "magnetic ground state among collinear orders", "method": {"name": "r²SCAN", "program": "dft", "known_error": "On metals with no moment on V to Ni or in an f shell in our tests, it told rightly whether a magnet has a net moment or is an antiferromagnet in 4 of 7, gave moments to 7 of 18 that have no magnetic order, and made weak magnets' moments several times too large. Its competing phases and elements may have used any of our builds. Put on one zero, their energies agreed within 0.13 meV per atom in nine of ten, but about one magnetic run in fifty ended in another state."}, "notes": ["The moments are spins alone, and a site's is that within a sphere whose radius is about 0.4 of its atom's shortest bond.", "A label such as Sc1 counts that element's sites, in the structure's order.", "r²SCAN can give a metal moments that are too large, or that the real one lacks, and can choose the wrong order."], "caution": "Some of these results are doubtful; see the notes after them.", "structure": {"cell": {"a": 3.311, "c": 15.878}, "sites": [["Sc", "2g", 0, 0, 0.1119], ["Sc", "2g", 0, 0, 0.3696], ["Ag", "1c", 0.5, 0.5, 0], ["In", "1d", 0.5, 0.5, 0.5], ["In", "2h", 0.5, 0.5, 0.239]], "relaxed_in": "r²SCAN", "starting_structure": "a calculated one from the Alexandria database"}, "values": {"magnetic_order": "antiferromagnetic", "kind_of_order_is_decided_in_this_method": false, "net_moment_μB_per_formula_unit": 0.0, "site_moments_μB": {"Sc1": [0.19, -0.19], "Sc2": [0.35, -0.35]}, "list_of_orders": [{"order": "the ground state's order (spins opposed in all of the Sc1–Sc1 pairs at 3.58 Å, all of the Sc1–Sc2 pairs at 4.12 Å and all of the Sc2–Sc2 pairs at 4.16 Å)", "energy_meV_per_magnetic_atom": -4.1}, {"order": "spins opposed in none of the Sc1–Sc1 pairs at 3.58 Å, all of the Sc1–Sc2 pairs at 4.12 Å and all of the Sc2–Sc2 pairs at 4.16 Å", "energy_meV_per_magnetic_atom": -3.8}, {"order": "spins opposed in all of the Sc1–Sc1 pairs at 3.58 Å, all of the Sc1–Sc2 pairs at 4.12 Å and none of the Sc2–Sc2 pairs at 4.16 Å", "energy_meV_per_magnetic_atom": -1.1}, {"order": "spins opposed in none of the Sc1–Sc1 pairs at 3.58 Å, all of the Sc1–Sc2 pairs at 4.12 Å and none of the Sc2–Sc2 pairs at 4.16 Å", "energy_meV_per_magnetic_atom": 0}]}, "ground_state": {"method": "r²SCAN", "program": "dft", "energy_above_hull_meV_per_atom": 19}, "notes_on_the_results": {"notes": ["By their coarse meshes of k-points, the list's energies can be several meV off.", "The magnetic order is undecided, since the lowest states are too close to rank with confidence. One of them has a net moment of 0.6 μB per formula unit, and the values are for another. Spins are parallel out to 3.31 Å, and opposed in all of the Sc1–Sc1 pairs at 3.55 Å and in all of the Sc1–Sc2 pairs at 4.09 Å. The spins form alternating (001) layers, 3.5 to 4.1 Å apart.", "This is the lowest state found from 27 collinear starts. The list's distances and energies, per Sc, are from rougher runs with fewer k-points, on the structure relaxed from parallel spins. With the two compared states relaxed and with the full k-points, this state lies 3.5 meV per Sc below the state that parallel spins led to. Some spins of a parallel start turned over by themselves, so there is no relaxed parallel state to compare with. The list leaves out further states, from −0.6 up."]}}